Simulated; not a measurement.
{"formula": "Pu2Ir3Al", "space_group": "R-3m", "property": "plasma frequency and Fermi velocity", "method": {"name": "r²SCAN", "program": "The DFT code and BoltzTraP2 26.3.1", "known_error": "In our tests on 28 metals, its plasma frequencies missed the measured ones by 13% in the median and were mostly too high, most of all in the magnets Fe and FeSn, at 1.7 and 2.6 times the measured."}, "notes": ["BoltzTraP2 interpolated the bands from 2065 irreducible k-points. The sums over the Fermi surface are at 300 K, without spin–orbit coupling, averaged over magnetic domains. The plasma frequency is Drude's, unscreened. All electrons are taken to have one mean free path λ, which isn't calculated. Correlations that make electrons heavier are left out.", "In reality an actinide's 5f bands are much changed by spin–orbit coupling and by correlation, which are left out, so these figures are only a rough guide wherever those bands reach the Fermi level.", "These are the figures of the magnetic order that is given, and can change much with that order.", "The remaining notes are on the crystal's structure and ground state.", "A partly filled 5f shell has several states in r²SCAN, and a calculation can end in one that is up to 0.1 eV per atom above the lowest, with another gap and another ranking of the magnetic orders. In our tests, r²SCAN's volumes for metals with moments on plutonium ran from 6% too small to 10% too large.", "The ground state's moments on plutonium are the spins alone, without the orbital moments that spin–orbit coupling brings. The real moments on plutonium, and their order, may be quite different, and in many such metals they vanish.", "DFT can miss strong correlation in the 5f bands of plutonium, so the real states at the Fermi level may be quite different.", "r²SCAN can give a metal moments that are too large, or that the real one lacks, and can choose the wrong order."], "caution": "The crystal's structure or ground state is in some doubt; see the notes after the results.", "structure": {"cell": {"a": 5.623, "c": 11.708}, "sites": [["Pu", "6c", 0, 0, 0.3786], ["Ir", "9d", 0.5, 0, 0.5], ["Al", "3a", 0, 0, 0]], "relaxed_in": "r²SCAN", "starting_structure": "a guess, made by putting other elements into another crystal's structure, and relaxing or resizing it with learned potentials"}, "values": {"plasma_frequency_eV": 2.57, "rms_fermi_velocity_1e5_m_per_s": 2.18, "resistivity_times_mean_free_path_1e-16_ohm_m2": 19.3, "lowest_plasma_frequency_eV": 2.43, "highest_plasma_frequency_eV": 2.83, "resistivity_times_mean_free_path_along_best_axis_1e-16_ohm_m2": 16.0, "resistivity_times_mean_free_path_along_worst_axis_1e-16_ohm_m2": 21.5}, "ground_state": {"method": "r²SCAN", "program": "dft", "energy_above_hull_meV_per_atom": 0, "magnetic_order": "antiferromagnetic"}, "notes_on_the_results": {"notes": ["The plasma frequency is 2.43 eV in the ab plane and 2.83 along c, with a root mean square of 2.57. On their own k-mesh, these sums have 0.95 states per eV and atom at the Fermi level.", "The resistivity times λ is 21.5 × 10⁻¹⁶ Ω m² in the ab plane and 16.0 along c, with a harmonic mean of 19.3.", "The remaining notes are on the crystal's structure and ground state.", "In its magnetic order, a distortion strains the crystal by up to 1.0% and shifts atoms by up to 0.03 Å, which is averaged out in the structure that is given."]}, "run_times": {"this_property": ["r²SCAN single point with band energies, 12 runs (12 atoms, 500 k-points, spin-polarised): from 79 s (bands at 104 k-points) to 4.5 min (bands at 368 k-points) on 16 vCPUs, summing to 35 min.", "BoltzTraP2, band interpolation and Boltzmann transport, 4 runs (12 atoms, 20 bands): from 4 s (104 irreducible k-points) to 21 s (2,065 irreducible k-points) on 4 vCPUs (Intel Xeon), summing to 37 s.", "Together these used 9.3 vCPU-hours."]}}